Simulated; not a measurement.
{"property": "capture of carriers at a defect's level", "host": "wurtzite ZnO", "formula": "ZnO", "space_group": "P6_3mc", "defect": "N on a site of O next to a vacancy of O", "symbol": "N_O–v_O", "level": "(+2/+1)", "series": ["Capture at the levels of N_O–v_O in wurtzite ZnO", "Capture at the (+2/+1) level of N_O in wurtzite ZnO, alone and with a neighbouring defect", "Capture at the (+2/+1) level of v_O in wurtzite ZnO, alone and with a neighbouring defect"], "method": "Every value is calculated by DFT, and not measured, in our plane-wave PAW DFT code. Each is under its method's name: the screened hybrid HSE06; DD-r²SCAN, which is r²SCAN with a share of 1/ε∞ = 0.229 of unscreened exact exchange; the middle-range hybrid HISS; or plain r²SCAN, whose gap is too narrow. The cell has 140 sites, on r²SCAN's lattice, with one mean-value k-point and smooth cutoffs centred on 510 eV (HSE06 and HISS) and 540 eV (DD-r²SCAN and r²SCAN). Each charge's start came from a search of many sites, shapes and spins in r²SCAN and HSE06, on an earlier build. HSE06 relaxed those starts. To find two states that a downhill path joins, one charge's structure is then given the other charge and relaxed. Each method relaxed both states at those spins, and followed each along the line through the minima, with closed shells kept unpolarised. Lower electronic states were searched for at both minima's structures, and not at the other points. The points take a looser SCF tolerance than the default, which moved a test's energy by under 0.2 meV. Where the carrier leaves its orbital on the defect, the difference of the two curves is extended as a straight line. Levels have Kumagai and Oba's correction (Phys. Rev. B 89, 195205), and count from that method's own band edges. The ions beyond the cell are added, as a second vibration that a point charge displaces, to the relaxation energies, Huang–Rhys factors, light, barriers and cross-sections. Cross-sections follow Alkauskas, Yan and Van de Walle (Phys. Rev. B 90, 075202), on each method's anharmonic curves. All take HSE06's electron–phonon coupling with the bands within 26 meV of the edge, uncorrected for the cell's charge, and a point charge's Sommerfeld factor at HSE06's harmonic mean mass. That analysis is by our own code. There is no spin–orbit coupling, dispersion term, vibrational entropy or narrowing of the gap by vibrations.", "lab_check": {"result": "This kind missed most of the marks that were set before it was compared with measurements. Only its levels passed. The figures are HSE06's, mostly for Si, Ge and GaN, and no gate oxide or silicon nitride was checked.", "levels": "Passed in HSE06 and DD-r²SCAN, and missed in the other two. 55 of 57 were found, and missed by 0.13 eV on average (10% of the gap), and by up to 0.67. DD-r²SCAN's missed by 0.13, HISS's by 0.18 and r²SCAN's by 0.28. Differences within a host missed by 0.14 eV, which is 90% of their mean size, though those over 0.2 eV had the right sign in 93% of pairs. The only three in oxides (Ga₂O₃ and ZnO) were all about 0.4 eV too shallow (34 to 71% of their depth). HSE06's gaps of GaN and AlN are 8% too narrow, and the other hybrids' 5 to 16% too wide. Oxides' gaps may be further off.", "relaxation_energies": "Missed. 20 were too large by 0.17 eV on average (53% of the measured mean), as an offset and not a factor, and the other hybrids' were larger still. In GaN about 0.07 eV of that comes from how the measured ones are defined. Changes within a host were good to 28%, and those over 0.1 eV had the right sign in 96% of pairs. Ten phonon energies were 37% too low, largely as they leave out the ions beyond the cell.", "light": "Missed. All 16 energies were too low, by 0.45 eV on average (17%; DD-r²SCAN's missed by 12% and HISS's by 11%) and by up to 1.3 in ZnO, though changes over 0.2 eV within a host all had the right sign. Ten widths in GaN were within 11% on average, but their order was unreliable.", "cross_sections": "Missed badly. 30 of 44 got a value. The 16 that release under three times their relaxation energy were off by a median factor of 10, and by up to 10⁵. The other 14 were off by a median factor of about 6,000, and by up to 10¹⁰ or more, nearly all too low, as were all 7 at attractive centres.", "barriers": "Missed. The cross-sections' own had a value for only 11, which missed by 0.02 eV on average, or as much as their size. Of the 16 classical barriers on the curves, 8 were under 0.1 eV, and the rest were 0.12 to 2.3 eV. So a high barrier or a small cross-section here doesn't show that the real capture is slow."}, "known_error": "A random sample, of 69 levels of 25 defects, was repeated in HSE06 in a cell about twice as large, at one k-point. In gaps over 2 eV the levels moved by 0.3% of the gap on average, the relaxation energies by 1.5% of their mean and the barriers by 5% of theirs. In narrower gaps those were 1.3%, 7% and 27%, the last mostly in a few cases. Cross-sections typically moved under twofold, but at worst by over 10⁵ (in Ge). By the later, fuller set of those repeats, about one in nine distances between the minima, and one in seven Huang–Rhys factors, moved by 10% or more. Searching 26 crossings in all coordinates changed their barriers by about 20% of their mean, and lowered 5 by over 0.1 eV. In a small cell, VASP's HSE06 repeated 172 sums of the two relaxation energies to 0.3% of their mean in the wider gaps, and to 0.5% in the narrower. In one more it ended in another electronic state, and was 55% higher. A barrier that rests on an extended curve is rough. Searching 61 defects again, with three times the random moves, found a lower state at 7 of their 183 stable charges (4%).", "definitions": "Q is the mass-weighted distance along the straight line from the higher charge's minimum (x = 0) to the lower's (x = 1). A charge's relaxation energy is its energy at the other's structure above its own minimum. Its phonon energy is from the cell's curvature along Q about that minimum, and its Huang–Rhys factor counts the phonons in its relaxation. A barrier on the curves is the least classical energy at which the two states meet, with the carrier at its band's edge. Tunnelling or a crossing off the line can make a real activation energy far lower, and a repulsive centre's field adds to it. Marcus's is (released − λ)²/4λ, for the mean relaxation energy λ, where the two are within twofold. A capture is inverted if it releases more than the final charge's relaxation energy. Light's energies are vertical ones, between the level and that band's edge. They're given where they lie in the gap and both charges keep the carrier on the defect, and don't show that it glows. A width is at half height, for a Gaussian. It takes one vibration along the line for all those in the cell, and so is narrower than they would give wherever soft and stiff ones both take part. A cross-section is for direct capture by many phonons alone, into one final structure, and is the coefficient over √(3kT/m), with the density-of-states mass. It leaves out capture through excited or hydrogen-like states, other vibrations, Auger capture and light, so a real one can be far larger. The carrier is taken to be in its band, though many oxides trap holes by themselves. A host's atom between the sites, with an empty site beside it, has sometimes just swung aside by about 1 Å, with its bonds whole. A small v is a vacancy.", "notes_with_values_in_HSE06_unless_they_name_another_method": ["Some of these results are doubtful; see the notes after them."], "band_gap_eV": {"HSE06": 2.54, "DD-r²SCAN": 3.35, "HISS": 3.46, "r²SCAN": 1.26}, "level_above_valence_band_eV": {"HSE06": 0.54, "DD-r²SCAN": 1.08, "HISS": 1.1, "r²SCAN": -0.12}, "distance_between_the_minima_u½Å": {"HSE06": 2.11, "DD-r²SCAN": 2.18, "HISS": 2.21, "r²SCAN": 1.7}, "longest_move_of_an_atom_Å": {"HSE06": 0.11, "DD-r²SCAN": 0.12, "HISS": 0.13, "r²SCAN": 0.09}, "part_of_each_relaxation_energy_from_ions_beyond_the_cell_eV": 0.21, "states": [{"charge": 2, "net_spin_μB": 1, "structure_in_HSE06": "One N lies on a 4-fold site of O, with 4 Zn at 1.88 to 2.06 Å. A 4-fold site of O is empty, 3.11 Å from the N.", "relaxation_is_a_rough_one_from_an_extended_curve_in": "r²SCAN", "relaxation_energy_eV": {"HSE06": 0.64, "DD-r²SCAN": 0.71, "HISS": 0.8, "r²SCAN": 0.39}, "phonon_energy_meV": {"HSE06": 28, "DD-r²SCAN": 29, "HISS": 31, "r²SCAN": 24}, "Huang_Rhys_factor": {"HSE06": 18.0, "DD-r²SCAN": 20.0, "HISS": 22.0, "r²SCAN": 11.0}}, {"charge": 1, "net_spin_μB": 0, "structure_in_HSE06": "One N lies on a 4-fold site of O, with 4 Zn at 1.86 to 1.94 Å. A 4-fold site of O is empty, 3.18 Å from the N.", "relaxation_energy_eV": {"HSE06": 0.73, "DD-r²SCAN": 0.8, "HISS": 0.9, "r²SCAN": 0.48}, "phonon_energy_meV": {"HSE06": 32, "DD-r²SCAN": 34, "HISS": 36, "r²SCAN": 28}, "Huang_Rhys_factor": {"HSE06": 19.0, "DD-r²SCAN": 21.0, "HISS": 22.0, "r²SCAN": 13.0}}], "electron_capture": {"reaction": "N_O–v_O(+2) + e⁻ → N_O–v_O(+1)", "centre": "attractive", "energy_released_eV": {"HSE06": 2.01, "DD-r²SCAN": 2.27, "HISS": 2.36, "r²SCAN": 1.38}, "Marcus's_barrier_eV": {"HSE06": 0.65, "DD-r²SCAN": 0.76, "HISS": 0.67, "r²SCAN": 0.51}, "emitted_light_eV": {"HSE06": 1.28, "DD-r²SCAN": 1.47, "HISS": 1.46, "r²SCAN": 0.9}, "its_width_at_0_K_eV": {"HSE06": 0.42, "DD-r²SCAN": 0.44, "HISS": 0.46, "r²SCAN": 0.36}, "absorbed_light_that_frees_the_carrier_eV": {"DD-r²SCAN": 2.98, "HISS": 3.16}, "doubts_on_the_cross_section": "The coupling along the line is very weak, as it is where symmetry forbids it, so other vibrations, or a band just past the edge, may carry the capture. An attractive centre often captures much faster through its hydrogen-like states.", "direct_multiphonon_cross_section_at_300_K_cm²": {"HSE06": 2e-23, "DD-r²SCAN": 1.6e-24, "HISS": 5.6e-24, "r²SCAN": 9.2e-22}, "its_range_among_the_hybrids_in_decades": 1.1, "in_HSE06": {"coupling_eV_per_u½Å": 0.0002, "coupling_taken_at": "N_O–v_O(+1)", "Sommerfeld_factor_at_300_K": 18.0, "coefficient_at_300_K_cm³_per_s": 4.7e-16, "cross_section_cm²": {"150 K": 1.8e-24, "450 K": 1.7e-22}, "its_activation_energy_near_300_K_eV": 0.13}}, "hole_capture": {"reaction": "N_O–v_O(+1) + h⁺ → N_O–v_O(+2)", "centre": "repulsive", "energy_released_eV": {"HSE06": 0.54, "DD-r²SCAN": 1.08, "HISS": 1.1, "r²SCAN": -0.12}, "barrier_on_the_curves_eV": {"HSE06": 0.0, "DD-r²SCAN": 0.06, "HISS": 0.03}, "Marcus's_barrier_eV": {"HSE06": 0.01, "DD-r²SCAN": 0.03, "HISS": 0.02, "r²SCAN": 0.18}, "emitted_light_eV": {"DD-r²SCAN": 0.37, "HISS": 0.3}, "absorbed_light_that_frees_the_carrier_eV": {"HSE06": 1.26, "DD-r²SCAN": 1.88, "HISS": 2.0, "r²SCAN": 0.36}, "direct_multiphonon_cross_section_at_300_K_cm²": {"HSE06": 2.4e-17, "DD-r²SCAN": 8.1e-18, "HISS": 1.4e-17, "r²SCAN": 7.5e-21}, "its_range_among_the_hybrids_in_decades": 0.5, "in_HSE06": {"coupling_eV_per_u½Å": 0.035, "coupling_taken_at": "N_O–v_O(+2)", "Sommerfeld_factor_at_300_K": 0.0015, "coefficient_at_300_K_cm³_per_s": 2.2e-10, "cross_section_cm²": {"150 K": 3.9e-18, "450 K": 5.1e-17}, "its_activation_energy_near_300_K_eV": 0.05}}, "agreement_between_methods": {"the_level_lies": {"in the gap's lower half": "HSE06, DD-r²SCAN and HISS", "outside the gap": "r²SCAN"}, "the_lower_barrier_on_the_curves_is": {"the hole's": "HSE06, DD-r²SCAN, HISS and r²SCAN"}, "the_electron's_capture_is": {"inverted": "HSE06, DD-r²SCAN, HISS and r²SCAN"}, "the_hole's_capture_is": {"not inverted": "HSE06 and r²SCAN", "inverted": "DD-r²SCAN and HISS"}, "range_of_λ_among_the_hybrids_as_percent_of_its_mean": 22}, "atoms_in_HSE06": {"orbital_that_takes_the_carrier": "By Löwdin's projections at x = 0.5 and one k-point, which can make like atoms differ, it has 60% on N1 (mostly p), 6% on Zn4 (mostly d) and 5% on Zn3 (mostly d), and 3% on the half of the atoms that is furthest from the defect.", "bonds_and_near_distances_that_change_most_Å_from_+2_to_+1": ["Zn4–N1 2.065 → 1.935", "Zn3–N1 2.059 → 1.935", "Zn4–O6 1.953 → 2.017", "Zn3–O5 1.954 → 2.016", "Zn1–Zn6 3.977 → 3.918", "O3–Zn3 1.944 → 2.000", "Zn4–O4 1.944 → 2.001", "Zn1–Zn5 3.951 → 3.902", "Zn5–Zn6 3.992 → 3.957"], "shortest_distances_between_a_vacancy's_neighbours_Å": ["Zn–Zn 3.95 → 3.90 (3.24 in the perfect crystal)", "Zn–Zn 3.98 → 3.92 (3.24 in the perfect crystal)", "Zn–Zn 3.99 → 3.96 (3.24 in the perfect crystal)", "Zn–Zn 3.97 → 3.99 (3.21 in the perfect crystal)", "Zn–Zn 4.02 → 4.02 (3.21 in the perfect crystal)", "Zn–Zn 4.04 → 4.04 (3.21 in the perfect crystal)"], "columns": "atom | place at x = 0, in Å from the defect's middle | move to x = 1, in Å | moments at x = 0 and 1, in μB | Bader charges likewise", "nearest_atoms": ["N1 | 0.77 -0.45 1.27 | 0.04 -0.03 0.05 | 0.61 0.00 | -1.21 -1.53", "Zn1 | 1.19 -0.70 -0.54 | -0.03 0.02 0.05 | 0.03 0.00 | 1.19 1.13", "Zn2 | -0.80 0.47 1.96 | 0.06 -0.04 -0.01 | 0.03 0.00 | 1.28 1.25", "Zn3 | 2.49 0.41 2.02 | -0.09 0.02 -0.06 | 0.07 0.00 | 1.29 1.24", "Zn4 | 0.90 -2.37 2.02 | -0.07 0.07 -0.05 | 0.07 0.00 | 1.29 1.24", "Zn5 | -2.76 -0.71 -0.49 | 0.02 0.01 0.01 | 0.00 0.00 | 1.25 1.25", "Zn6 | -0.78 2.76 -0.48 | 0.01 -0.02 0.02 | 0.00 0.00 | 1.25 1.25", "Zn7 | -0.78 0.45 -3.80 | 0.01 -0.01 0.00 | 0.00 0.00 | 1.27 1.26", "O1 | 2.42 2.25 1.34 | 0.05 0.09 0.00 | 0.04 0.00 | -1.28 -1.30", "O2 | -0.73 -3.24 1.33 | -0.05 -0.09 0.00 | 0.04 0.00 | -1.28 -1.30", "O3 | 2.45 0.44 3.96 | 0.02 0.02 0.00 | 0.01 0.00 | -1.30 -1.30", "O4 | 0.84 -2.35 3.96 | -0.01 -0.03 0.01 | 0.01 0.00 | -1.30 -1.30", "O5 | 4.07 -0.49 1.32 | 0.01 0.02 0.01 | 0.01 0.00 | -1.30 -1.30", "O6 | 2.47 -3.29 1.31 | -0.02 -0.02 0.02 | 0.01 0.00 | -1.30 -1.30"]}, "curves_in_HSE06": {"columns": "x | Q in u½Å | the cell's energy in eV above its own minimum, of N_O–v_O(+2) | of N_O–v_O(+1). Brackets mark a point that the curve leaves out, as one charge's electrons are changing their state there or before it, and a dash one that wasn't obtained.", "points": ["-2.57 | -5.41 | 2.585 | (5.360)", "-1.86 | -3.92 | 1.390 | 3.717", "-1.20 | -2.53 | 0.593 | 2.322", "-0.57 | -1.21 | 0.137 | 1.238", "0.00 | 0.00 | 0.000 | 0.518", "0.25 | 0.53 | 0.027 | 0.296", "0.50 | 1.05 | 0.107 | 0.133", "0.75 | 1.58 | 0.240 | 0.034", "1.00 | 2.11 | 0.427 | 0.000", "1.51 | 3.18 | (0.959) | 0.147", "2.03 | 4.27 | (1.608) | 0.610", "2.54 | 5.35 | – | 1.409", "3.07 | 6.47 | – | 2.607"]}, "host_crystal": {"primitive_cell_Å": ["3.2354 0.0000 0.0000", "-1.6177 2.8020 0.0000", "0.0000 0.0000 5.2115"], "supercell_matrix": [[2, 4, -1], [1, -3, -1], [-4, -3, -1]], "nearest_image_Å": 12.4, "means_over_directions_in_r²SCAN": {"optical_permittivity": 4.36, "static_permittivity": 9.08, "mean_longitudinal_optical_phonon_meV": 70}, "masses_of_one_band_and_valley_in_HSE06": {"electron": {"density_of_states": 0.25, "harmonic_mean": 0.25}, "hole": {"density_of_states": 1.7, "harmonic_mean": 0.7}}}, "notes_on_the_results": {"notes_with_values_in_HSE06_unless_they_name_another_method": ["In r²SCAN the level lies outside the gap, so one of the two charges would give up its carrier to a band."]}, "run_times": ["HSE06 relaxation and search for lower electronic states in our DFT code, 3 runs (139 atoms): 19 to 25 s each on one H100.", "HSE06 in our DFT code: both charges' relaxations, the points of both curves, and the searches for lower electronic states (139 atoms): 149 s on one H100.", "HSE06 relaxation of the perfect supercell, and band edges in the primitive cell, in our DFT code (140 atoms): 13 s on one H200.", "HSE06 electron–phonon couplings with the band edges in our DFT code (139 atoms): 119 s on one H100.", "DD-r²SCAN in our DFT code: both charges' relaxations, the points of both curves, and the searches for lower electronic states (139 atoms): 201 s on one H100.", "DD-r²SCAN relaxation of the perfect supercell, and band edges in the primitive cell, in our DFT code (140 atoms): 17 s on one H200.", "HISS in our DFT code: both charges' relaxations, the points of both curves, and the searches for lower electronic states (139 atoms): 233 s on one H100.", "HISS relaxation of the perfect supercell, and band edges in the primitive cell, in our DFT code (140 atoms): 26 s on one H200.", "r²SCAN in our DFT code: both charges' relaxations, the points of both curves, and the searches for lower electronic states (139 atoms): 598 s on 32 vCPUs (AMD EPYC 9755).", "r²SCAN relaxation of the perfect supercell, and band edges in the primitive cell, in our DFT code (140 atoms): 12 s on 32 vCPUs (AMD EPYC)."]}